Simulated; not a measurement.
{"formula": "ZnSnBi2", "space_group": "I-42d", "property": "surface energy and work function", "of": {"face": "(1 0 1)", "terminations": ["Bi, with Zn at 0.72 Å beneath it as cut", "Zn, with Bi at 0.56 Å beneath it as cut"]}, "method": {"name": "r²SCAN+rVV10 on a slab", "program": "dft", "known_error": "In our r²SCAN tests, work functions were 0.2 eV too low on average and up to 0.7 (37 faces of 16 crystals), and five elements' mean surface energies within 21% of measurement; compounds' are untested."}, "notes": ["The surface stress is rough: in our test on one face of a metal, it went from 0.8 to 1.9 N/m with the mesh and the thickness.", "The cut breaks 6.4 Zn–Bi (2.71 Å) and 2.1 Sn–Bi (2.92 Å) bonds per nm², for the two new faces together.", "The slab's two sides differ, so its energy and stress are their means, and any pair of numbers is in the order of the terminations.", "The slab is bare and stoichiometric. A learned potential (PET-OMat) chose its cut and starting positions, from which r²SCAN+rVV10 relaxed it, with its middle held. A reconstruction may have been missed, and no other thickness was tried.", "The values leave out spin–orbit coupling."], "caution": "Some of these results are doubtful; see the notes after them.", "values": {"mean_surface_energy_J_per_m2": 0.57, "work_function_eV": [4.3, 4.51], "mean_tensile_surface_stress_averaged_over_directions_N_per_m": 1.0, "outer_atoms_move_out_from_slab_middle_A": [{"Bi": -0.06}, {"Zn": -1.07}]}, "structure": {"cell": {"a": 6.465, "c": 13.042}, "sites": [["Zn", "4a", 0, 0, 0], ["Sn", "4b", 0, 0, 0.5], ["Bi", "8d", 0.2218, 0.25, 0.125]], "relaxed_in": "r²SCAN+rVV10", "starting_structure": "a calculated one from the Alexandria database", "slab": {"atoms": 24, "thickness_A": 17.4, "surface_cell": {"a": 6.47, "b": 7.96, "gamma": 113.9}}}, "ground_state": {"method": "r²SCAN+rVV10", "program": "dft", "energy_above_hull_meV_per_atom": 76, "magnetic_order": "none"}, "notes_on_the_results": {"notes": ["Relaxing moves Zn atoms by up to 1.2 Å, so the values are of a face that has rearranged, and may no longer end as it was cut.", "Another cut of this face gives 0.56 J/m², as the mean of its two sides.", "Another cut of this face gives 0.57 J/m².", "The remaining notes are on the crystal's structure and ground state.", "The ground state's bands, in r²SCAN+rVV10, touch or overlap only slightly, and that functional can close a real gap.", "Spin–orbit coupling takes the ground state's density of states at the Fermi level from 0.05 to 0.12 per eV per atom."]}, "run_times": {"this_property": ["The learned potential PET-OMat, first guess at the structure, which DFT may not use (8 atoms): 8 s on 4 vCPUs (Intel Xeon).", "The learned potential PET-OMat, screening and relaxations of candidate slabs, 4 runs (at most 112 atoms): from 31 s (1 face) to 4.1 min (13 faces) on 16 vCPUs, summing to 6.7 min.", "r²SCAN+rVV10 relaxation in a fixed cell, 5 runs (cell with vacuum): from 66 s (16 atoms, 36 k-points, 6 steps) to 6.2 min (48 atoms, 18 k-points, 7 steps) on 16 vCPUs, summing to 12 min.", "r²SCAN+rVV10 relaxation in a fixed cell, 2 runs (cell with vacuum): 7 s (32 atoms, 16 k-points, 7 steps) and 8 s (48 atoms, 15 k-points, 6 steps) on one H100 GPU.", "r²SCAN+rVV10 single point, 3 runs: from 48 s (8 atoms, 735 k-points) to 3.6 min (24 atoms, 49 k-points, cell with vacuum) on 4 vCPUs, summing to 7.5 min.", "r²SCAN+rVV10 single point, 11 runs: from 31 s (16 atoms, 360 k-points) to 3.5 min (48 atoms, 35 k-points, cell with vacuum) on 16 vCPUs, summing to 20 min.", "r²SCAN+rVV10 single point with band energies, 2 runs (32 atoms, bands at 14 k-points, cell with vacuum): 1.9 min (45 k-points) and 3.0 min (36 k-points) on 16 vCPUs (Intel Xeon).", "Together these used 12 vCPU-hours and 16 s of an H100.", "These runs were for 7 cuts of its faces together."]}}